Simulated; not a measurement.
{"formula": "YAlB4", "space_group": "Cmmm", "property": "relaxed structure and formation energy", "method": {"name": "r²SCAN", "program": "dft", "known_error": "On alloys and other crystals with few anions or none in our tests, it missed measured formation enthalpies by 0.05 eV per atom and volumes by 1.5% on average. Its competing phases and elements may have used any of our builds. Put on one zero, their energies agreed within 0.13 meV per atom in nine of ten, but about one magnetic run in fifty ended in another state."}, "notes": ["A learned potential took the relaxation's first steps, and DFT finished it. No distortion of lower symmetry was looked for, except any that an order of spins or orbitals brings, so the crystal may be unstable against one.", "The hull is built from a list of measured and predicted phases of these elements, in the same method. Most of those were relaxed by a learned potential and then loosely by DFT, which in a few left the potential's cell as it was.", "In our tests the cohesive energies of 22 transition metals missed by 0.4 eV per atom on average, and a compound carries its elements' errors in proportion.", "The states at the Fermi level are averaged over about 0.1 eV.", "A label such as B1 counts that element's sites, in the structure's order.", "The formation energy is relative to hcp Y (ferromagnetic in r²SCAN, unlike the real metal; the moments lower that metal by about 40 meV per Y atom), fcc Al and α-rhombohedral B."], "structure": {"cell": {"a": 7.338, "b": 9.367, "c": 3.561}, "sites": [["Y", "4i", 0, 0.1996, 0], ["Al", "4g", 0.3203, 0, 0], ["B", "4h", 0.1221, 0, 0.5], ["B", "4j", 0, 0.4083, 0.5], ["B", "8q", 0.2221, 0.3407, 0.5]], "relaxed_in": "r²SCAN", "before_relaxation": {"source": "a calculated one, made by putting other elements into a structure from the Materials Project or the Crystallography Open Database and relaxing it with the learned potential PET-OMat", "space_group": "Cmmm", "cell": {"a": 7.331, "b": 9.356, "c": 3.57}, "sites": [["Y", "4i", 0, 0.1997, 0], ["Al", "4g", 0.3192, 0, 0], ["B", "4h", 0.1221, 0, 0.5], ["B", "4j", 0, 0.408, 0.5], ["B", "8q", 0.2223, 0.3408, 0.5]]}}, "values": {"formation_energy_eV_per_atom": -0.535, "energy_above_hull_meV_per_atom": 15, "cohesive_energy_eV_per_atom": 5.95, "band_gap_eV": 0.0, "states_at_fermi_level_per_eV_per_atom": 0.12, "unenhanced_sommerfeld_coefficient_mJ_per_K2_per_mol_of_atoms": 0.27, "density_g_per_cm3": 4.32, "volume_Å3_per_atom": 10.2, "magnetic_order": "none", "dimensions_of_bonding": 3, "is_polar": false, "nearest_neighbours_Å": {"B–B": 1.72, "Al–B": 2.3, "Y–B": 2.64}, "neighbours": {"Y": "14 B (2 at 2.64, 8 at 2.73 and 4 at 2.75 Å), 4 Al (2 at 3.00 and 2 at 3.11 Å) and 2 Y at 3.56 Å", "Al": "10 B (2 at 2.30, 4 at 2.34 and 4 at 2.38 Å), 1 Al at 2.64 Å and 4 Y (2 at 3.00 and 2 at 3.11 Å)", "B1": "3 B (1 at 1.79 and 2 at 1.88 Å), 2 Al at 2.30 Å and 4 Y at 2.73 Å", "B2": "3 B (1 at 1.72 and 2 at 1.75 Å), 4 Al at 2.38 Å and 2 Y at 2.64 Å", "B3": "3 B (2 at 1.75 and 1 at 1.88 Å), 2 Al at 2.34 Å and 4 Y (2 at 2.73 and 2 at 2.75 Å)"}, "lowest_mixture_of_other_formulas": [{"formula": "YB4", "space_group": "P4/mbm", "share_of_atoms": 0.833, "formation_energy_eV_per_atom": -0.66, "structure_is_from": "the Materials Project"}, {"formula": "Al", "share_of_atoms": 0.167}], "energy_above_that_mixture_meV_per_atom": 15}, "notes_on_the_results": {"notes": ["Another structure of this formula, one built by analogy with a form of HoAlB₄, in space group Pbam, lies 2 meV per atom below the crystal, which counts as a tie, and has nearly the same volume.", "The relaxed crystal is itself among the listed phases, one built by analogy with a form of LuAlB₄.", "No moments survive from a start with parallel spins.", "Its electrons could fill whole bands, but these overlap the next by at least 1.55 eV."]}, "run_times": {"relaxation_and_ground_state": ["The learned potential PET-MAD, first guess at the structure, which DFT may not use (12 atoms): 10 s on 4 vCPUs (AMD EPYC).", "r²SCAN single point, 4 runs (12 atoms): from 6 s (72 k-points, spin-polarised) to 15 s (686 k-points) on 4 vCPUs (AMD EPYC), summing to 36 s.", "r²SCAN relaxation, 2 runs (12 atoms): 9 s (300 k-points, 7 steps) and 15 s (686 k-points, 6 steps) on 16 vCPUs (AMD EPYC).", "r²SCAN single point with band energies (12 atoms, 384 k-points, bands at 297 k-points): 7 s on 16 vCPUs (AMD EPYC).", "Together these used 11 vCPU-minutes."]}}